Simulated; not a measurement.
{"film": "amorphous In–Ga–Zn oxide (In:Ga:Zn = 10:1:1)", "defect": "one added O", "method": "Plane-wave PAW DFT in our DFT code, at the one k-point (¼, ¼, ¼) and at the film's own fixed lattice. r²SCAN found the structures, with the middle of a smooth cutoff at 330 eV in the searches and then at 540 eV. HSE06, DD-PBE0 and HISS are single points at those structures, at 510 eV. DD-PBE0 has 1/ε∞ = 0.25 of exact exchange, by the film's calculated ε∞, and HISS is a double range-separated hybrid. An even number of electrons was relaxed without spin, and then tested for a lower magnetic state in r²SCAN, but in the hybrids only at a peroxide's saddles with a narrow gap. \"HSE06, relaxed\" is no single point, but has each structure converged again in HSE06. At each charge DFT relaxed starting structures about the site. Where a first round of those gave a form of the wanted sort, with an even number of electrons, a learned potential proposed more. The lowest form of that sort was taken, which needn't be the lowest in the cell. Where hops were searched, it then settled, step by step, into any lower minimum that it reaches with its charge kept, either over less than 0.2 eV or, if that minimum is no hop away, by a way no higher than its lowest hop. The film wasn't annealed about it. At −2 the added O is an oxide ion like the rest, and is taken to be the one that is left over when all O are matched to the perfect film's sites by the least movement. At 0 two O are bonded, as a peroxide. The first starts lay within about 3.5 Å of the chosen O, and were followed wherever they relaxed to. The charge −1, which has one hole within 4.2 Å of the added O, was searched from their forms. A single hole counts as trapped if two atoms have at least 0.45 of its spin in r²SCAN, by Hirshfeld's moments. r²SCAN tends to spread a hole, and to distort the film too little about it. It may find none where a hybrid would, and the hybrids' single points may bind one too weakly. That, or a missed form, would make the correlation energy U too low. So a hole was also relaxed in HSE06 directly, with the metals pushed back from one O near the defect, and the spin set there. It began from r²SCAN's lowest minimum, or from the form with no hole, and r²SCAN's starts may include its result. In \"HSE06, relaxed\", levels and comparisons between sites take the lower of the two forms, unless that hole went over 4.2 Å away. Where it's over 0.1 eV the lower, those comparisons leave out the other methods' values that involve this charge, as a film's means always do. They leave out those values in every method where HSE06's hole didn't stay at the defect, and r²SCAN's lies over 0.2 eV above one that spread or went elsewhere. A formation energy has the Fermi level at the same method's conduction edge, counts O from ½O₂ at rest, and has Kumagai and Oba's correction for a charge's images. A level (q/q′) is the Fermi level at which those charges' lowest forms tie. Unless they say otherwise, levels are counted from the same method's conduction edge in the perfect cell, with its atoms at rest, so a positive one is in the band. The valence edge is that cell's highest filled level, and a level under it means that the holes would rather be in the band. Two charges' forms may lie at different places, and what is calculated from both then includes the energy of that move. A site that has no such form, as one that traps nothing, has no value. Two sites that lead to one form count once. Each quantity is over the sites that have it in all the methods shown, if there are at least four, and a method that lacks over a fifth of its sites isn't shown. Any groups are by the metals about the defect's anion, or for a level or a filling about the O that was taken out.", "film's_making": "The film is modelled by 7 cubic, periodic and stoichiometric cells of 177 atoms, with no surface and no hydrogen of their own. A learned potential cooled each from a melt, at 30 K/ps from 1,900 to 700 K, at no pressure. Most compositions were cooled more slowly, but those like this one then tend to crystallise. 1 more of this film's cells was dropped for beginning to crystallise. r²SCAN relaxed the cells to zero pressure, though a cube keeps a shear stress of about 1 GPa, and aged them: it put a vacancy (neutral, and +2) or a proton at each O, or a hydride beside each metal atom, relaxed, undid that and relaxed again, and kept any form that was over 0.04 eV lower with no O–O or metal–metal bond. A wider search can still find lower ones. A sputtered or ALD film isn't made so, and its structure may differ.", "known_errors": {"levels": "At 30 sites of ten such defects in three compositions, r²SCAN's search was repeated with up to twice the starts and other random shakes. Of their 55 forms, 51 kept their energy within 0.05 eV. The other four differed by 0.3 to 0.5 eV (20 to 35% of r²SCAN's mean gap), two each way, so a search can miss a lower form. In cells four times as large, relaxed again in r²SCAN at the lower cutoff and with no new search, 55 formation energies moved by 0.13 eV, and 39 levels by 0.12 (root mean squares; both about 9% of that gap). Those of charged added O, of two holes and of two trapped electrons moved by up to 0.5. At the same structures, 16 r²SCAN levels differed in VASP by 0.04 eV, and 47 formation energies by 0.08 (root mean squares; 3 and 6% of that gap). From each method's conduction edge, 27 two-electron levels of added O, and of N, F or Cl in an O's place, lay on average 0.60 eV higher in r²SCAN than in the RPA with G₀W₀'s edge, and 0.42 higher in HSE06 (20 and 14% of G₀W₀'s gap). DD-PBE0's and HISS's differed from the RPA's by 2 and 4% of it (root mean squares)."}, "lab_check": {"levels": "No energy or level of this defect in an amorphous film was compared with a measurement, so those and their trends with composition are unchecked. We found no sound measured energy of a peroxide of In, Ga or Zn. In crystals, the enthalpies of making Li₂O₂, SrO₂ and BaO₂ from their metals' oxides and O₂ were compared with measured ones, at 298 K and with r²SCAN's harmonic modes. HSE06's were too high by 0.29 eV for each added O (a root mean square; 49% of their size), which misses our bar of 0.2 eV, DD-PBE0's by 49%, HISS's by 41% and r²SCAN's by 27%. HSE06's changes between metals were off by 17% of the measured changes, within our bar of 50%. HSE06's gap of amorphous InGaZnO₄ is 21% under measured ones, and DD-PBE0's and HISS's are 8 to 9% over."}, "density_g/cm³": 6.57, "sites": "14 in 7 cells, each an O that was chosen at random, apart from its cell's others", "of_which_are_in_a_lower_form_of_their_cell,_to_which_the_defect_led,_and_needn't_be_typical": 2, "of_which_had_their_hops_searched,_and_so_could_settle_lower": 14, "mean_gap_eV": {"r²SCAN": 1.04, "HSE06": 2.06, "DD-PBE0": 2.75, "HISS": 2.97, "HSE06, relaxed": 2.14}, "sites_with_a_form_from_r²SCAN's_search,_by_charge": {"0": 14, "−1": 14, "−2": 14}, "sites_with_both_even_charges,_by_the_stablest_at_the_conduction_edge": {"r²SCAN": {"−2": 14}, "HSE06": {"−2": 14}, "DD-PBE0": {"−2": 14}, "HISS": {"−2": 14}, "HSE06, relaxed": {"−2": 14}}, "the level (0/−2) from the conduction edge, in eV": {"sites": 14, "mean": {"r²SCAN": -0.48, "HSE06": -0.57, "DD-PBE0": -0.88, "HISS": -0.99, "HSE06, relaxed": -0.61}, "standard_deviation": {"r²SCAN": 0.21, "HSE06": 0.2, "DD-PBE0": 0.2, "HSE06, relaxed": 0.2}, "least": {"r²SCAN": -0.91, "HSE06": -0.96, "DD-PBE0": -1.28, "HISS": -1.31, "HSE06, relaxed": -0.99}, "most": {"r²SCAN": -0.13, "HSE06": -0.24, "DD-PBE0": -0.54, "HISS": -0.68, "HSE06, relaxed": -0.26}}, "the level (0/−1) from the conduction edge, in eV": {"sites": 14, "mean": {"HSE06, relaxed": -0.25}, "standard_deviation": {"HSE06, relaxed": 0.4}, "most": {"HSE06, relaxed": 0.36}}, "the level (−1/−2) from the conduction edge, in eV": {"sites": 13, "mean": {"HSE06, relaxed": -0.95}, "standard_deviation": {"HSE06, relaxed": 0.18}, "least": {"HSE06, relaxed": -1.31}, "most": {"HSE06, relaxed": -0.7}}, "the level (0/−2) over the valence edge, in eV": {"sites": 14, "mean": {"r²SCAN": 0.56, "HSE06": 1.49, "DD-PBE0": 1.87, "HISS": 1.98, "HSE06, relaxed": 1.53}, "standard_deviation": {"HSE06": 0.18, "DD-PBE0": 0.18, "HISS": 0.18, "HSE06, relaxed": 0.18}, "least": {"r²SCAN": 0.25, "HSE06": 1.22, "DD-PBE0": 1.61, "HISS": 1.72, "HSE06, relaxed": 1.27}, "most": {"r²SCAN": 0.91, "HSE06": 1.79, "DD-PBE0": 2.18, "HISS": 2.29, "HSE06, relaxed": 1.84}}, "the level (0/−1) over the valence edge, in eV": {"sites": 14, "mean": {"HSE06, relaxed": 1.89}, "standard_deviation": {"HSE06, relaxed": 0.36}, "most": {"HSE06, relaxed": 2.5}}, "the level (−1/−2) over the valence edge, in eV": {"sites": 13, "mean": {"HSE06, relaxed": 1.2}, "standard_deviation": {"HSE06, relaxed": 0.21}, "least": {"HSE06, relaxed": 0.76}, "most": {"HSE06, relaxed": 1.44}}, "the correlation energy U, which is the second electron's level less the first's, in eV": {"sites": 14, "mean": {"HSE06, relaxed": -0.72}, "standard_deviation": {"HSE06, relaxed": 0.5}, "least": {"HSE06, relaxed": -1.52}}, "the formation energy at charge 0, in eV": {"sites": 14, "mean": {"r²SCAN": 0.73, "HSE06": 0.89, "DD-PBE0": 0.88, "HISS": 0.78, "HSE06, relaxed": 0.88}, "standard_deviation": {"r²SCAN": 0.2, "HSE06": 0.21, "DD-PBE0": 0.21, "HISS": 0.22, "HSE06, relaxed": 0.21}, "least": {"r²SCAN": 0.33, "HSE06": 0.45, "DD-PBE0": 0.44, "HISS": 0.31, "HSE06, relaxed": 0.45}, "most": {"r²SCAN": 0.94, "HSE06": 1.13, "DD-PBE0": 1.12, "HISS": 1.1, "HSE06, relaxed": 1.11}}, "the formation energy at charge −1, in eV": {"sites": 12, "mean": {"HSE06, relaxed": 0.64}, "standard_deviation": {"HSE06, relaxed": 0.35}, "most": {"HSE06, relaxed": 1.24}}, "the formation energy at charge −2, in eV": {"sites": 12, "mean": {"r²SCAN": -0.24, "HSE06": -0.27, "DD-PBE0": -0.89, "HISS": -1.22, "HSE06, relaxed": -0.35}, "standard_deviation": {"r²SCAN": 0.37, "HSE06": 0.37, "DD-PBE0": 0.37, "HISS": 0.37, "HSE06, relaxed": 0.38}, "least": {"r²SCAN": -0.89, "HSE06": -0.92, "DD-PBE0": -1.55, "HISS": -1.81, "HSE06, relaxed": -1.01}, "most": {"r²SCAN": 0.34, "HSE06": 0.29, "DD-PBE0": -0.32, "HISS": -0.61, "HSE06, relaxed": 0.2}, "HSE06's_mean_by_the_metals": {"In3": "0.07 at 4 sites", "In3Zn": "-0.47 at 3 sites"}}}